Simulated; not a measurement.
{"material": "amorphous SiO₂/largely crystalline HfO₂ with an oxide layer of 75% Lu and 25% Zr", "family": "dipole layers between amorphous silica and largely crystalline hafnia", "design": {"dopant": "Lu", "codopant": "Zr", "share": 25}, "added_cations_1e14_per_cm2": {"Lu": 5.44, "Zr": 1.81}, "method": "Learned potentials made this structure. NEP89 quenched the two films, and PET-MAD relaxed them, and then, with every mass set to 25 u, melted the middle of the stack at 5000 K, held it at 3200 K for 4.5 ps, cooled it to 1400 K in 9 ps and then to 100 K, and relaxed it. r²SCAN at 500 eV (PAW, Γ point, dipole correction) then relaxed it for up to 12 steps, towards 0.12 eV/Å. Atoms tagged 0 stayed where the potentials put them, and those tagged 2 moved as one body. The undoped stacks' and crystalline oxides' values were calculated beforehand in the DFT code, with the same PAW files. A threshold shift is the vacuum step of a blank, which is the same stack with a layer of HfO₂, less this stack's.", "check_against_measurements": "This method missed its check: for six elements, differences between mean shifts were 0.32 V off, where 0.25 was allowed and predicting no change gives 0.44. That supports a large change's direction, and not its size. The other quantities are unchecked. No measured shift was compared for Lu. No measured shift was compared for Zr.", "limits": "There is no silicon channel, gate metal or fixed charge, and the layer was put at the interface by hand. The potentials have no explicit long-range electrostatics. PET-MAD's energies favour large dipoles more than r²SCAN's do, so it probably exaggerates differences between layers. The slab's free faces can set its gap. The melt's height is fixed by an assumed volume for each oxide, which the added thickness mostly repeats.", "note": "This is one small glass. Its step scatters from glass to glass by 0.6 to 1.2 V, depending on the layer, so only the mean of many is a prediction. A state's shares are as the DFT code divides it among the atoms, and another division would give other shares.", "zero_of_the_shifts": "The blank only adds HfO₂ to HfO₂, which should shift nothing, yet its vacuum step lies 0.26 ± 0.05 V from that of the stack with no layer, for an unknown cause. So the zero of these shifts is unsure by about that much, and those from the blank were mostly more negative than the measured ones. This layer's mean shift is negative from the blank and positive from the stack with no layer, so the calculation doesn't show which way it moves a threshold.", "threshold_shift_of_all_cells_V": {"mean": -0.255, "standard_error": 0.071, "cells": 127, "mean_from_the_stack_with_no_layer": 0.009}, "r2SCAN": {"vacuum_step_hafnia_less_silica_eV": -1.292, "slab_gap_eV": 4.312, "highest_filled_state_shares": {"O": 0.94, "Si": 0.01, "Hf": 0.04, "Lu": 0.02, "Zr": 0.0}, "lowest_empty_state_shares": {"O": 0.39, "Si": 0.0, "Hf": 0.61, "Lu": 0.0, "Zr": 0.0}, "threshold_shift_V": -0.292, "largest_force_left_eV_per_angstrom": 0.102, "dopants": {"Lu": {"effective_coordination_number": 5.85, "oxygen_bond_angstrom": 2.247, "share_of_its_oxygens_on_Si": 0.45, "share_of_its_oxygens_on_Hf": 0.69}, "Zr": {"effective_coordination_number": 5.22, "oxygen_bond_angstrom": 2.055, "share_of_its_oxygens_on_Si": 0.5, "share_of_its_oxygens_on_Hf": 0.5}}, "Si_O_Si_bridges": 40, "oxygens_on_one_Si": 16, "O_O_bonds": 0}, "structure_from_the_learned_potentials": {"cell_angstrom": [10.5, 10.5, 29.0], "elements": "O O Si O O O O Si O O O Si O O O Si O Si Si O O O O O O O Si O Si Si O O O Si O O Si O Si O Si O O O O Si O O Si O Si O O O O Si O O Si O O Si Si O O Si Si O Si Si O O O Hf O Hf O Hf Hf Hf Hf Hf O O O O O Hf O O O O O O O Hf O Hf O Hf O Hf O O Hf O Hf O Hf O O O Hf O O O O Hf O O O O O Hf O Hf Hf O O O Hf O Hf O O O O Hf O Hf O O O O O O O O O Lu O O Zr O Zr Lu O O O O Lu O Lu Lu Lu", "tags": "011101100111100111110100110110010101000001100110000011000111101100001101111222121222221211121211222122211122121111222122121211211211111122222121111111111111111111111", "positions_angstrom": [[8.967, 6.445, 8.236], [10.465, 0.495, 13.096], [0.267, 4.102, 11.31], [5.214, 6.495, 9.898], [9.405, 0.626, 8.122], [5.007, 1.81, 13.73], [9.534, 4.729, 10.417], [9.169, 3.607, 6.367], [5.308, 5.463, 5.408], [8.848, 7.162, 18.48], [7.045, 0.212, 15.411], [7.616, 9.277, 14.935], [6.904, 5.949, 12.151], [7.286, 8.563, 8.0], [1.901, 3.538, 7.649], [2.005, 9.888, 10.879], [5.416, 8.063, 11.773], [2.038, 4.369, 9.025], [9.793, 10.467, 9.568], [2.852, 9.292, 9.63], [4.008, 9.13, 7.488], [3.602, 4.727, 9.184], [6.119, 5.39, 7.841], [0.86, 5.498, 8.909], [3.137, 0.509, 11.4], [8.276, 1.727, 13.275], [3.455, 10.267, 8.484], [0.676, 4.745, 15.195], [5.837, 9.385, 12.552], [6.698, 5.622, 6.289], [3.082, 10.198, 5.327], [8.92, 0.662, 10.794], [2.336, 0.606, 7.66], [9.418, 1.368, 12.178], [7.866, 4.524, 5.942], [8.569, 2.234, 16.732], [9.377, 0.523, 6.495], [7.292, 7.122, 5.933], [1.704, 3.716, 6.046], [3.676, 7.601, 5.193], [1.979, 0.696, 6.065], [0.79, 0.208, 10.126], [9.176, 9.658, 14.893], [3.804, 6.419, 7.373], [4.608, 0.813, 9.007], [4.363, 2.958, 12.76], [6.667, 4.75, 15.303], [8.884, 2.026, 6.043], [8.414, 7.812, 8.91], [9.402, 3.874, 7.952], [4.685, 5.792, 8.564], [0.396, 0.261, 5.918], [1.527, 3.636, 10.381], [5.785, 0.079, 11.448], [2.661, 4.949, 5.483], [9.754, 5.168, 8.857], [0.123, 4.007, 5.685], [9.658, 6.738, 13.988], [5.13, 4.994, 14.806], [4.934, 4.351, 13.315], [7.628, 7.494, 10.277], [7.172, 8.71, 6.366], [0.489, 5.797, 13.958], [4.808, 2.517, 11.218], [8.358, 9.813, 5.997], [4.127, 9.036, 5.872], [3.829, 6.07, 5.79], [2.122, 2.226, 5.489], [6.308, 6.902, 11.024], [4.604, 0.985, 10.727], [5.762, 9.239, 5.7], [9.576, 8.866, 9.331], [0.017, 1.648, 19.366], [7.186, 3.213, 17.928], [3.84, 9.721, 16.298], [3.773, 9.389, 22.272], [0.271, 5.508, 23.752], [2.02, 1.552, 23.376], [2.207, 5.655, 16.294], [7.268, 4.145, 22.282], [5.268, 5.515, 19.683], [2.021, 6.804, 23.38], [9.011, 5.555, 21.801], [7.273, 7.953, 23.807], [9.008, 0.304, 21.789], [0.27, 7.95, 23.803], [3.844, 9.761, 20.141], [0.27, 4.142, 22.278], [7.306, 9.595, 20.125], [2.06, 9.435, 18.365], [7.294, 1.705, 19.297], [5.523, 8.274, 21.992], [3.57, 6.764, 19.507], [2.019, 5.554, 21.797], [3.474, 7.157, 16.527], [0.194, 8.256, 18.399], [7.268, 2.7, 23.805], [7.27, 9.391, 22.272], [9.017, 3.028, 21.989], [9.186, 5.541, 19.683], [9.02, 8.274, 21.988], [0.269, 9.39, 22.274], [7.265, 0.258, 23.747], [2.138, 4.178, 17.807], [7.348, 8.483, 18.082], [0.258, 9.676, 20.119], [9.016, 1.554, 23.375], [5.519, 3.028, 21.991], [2.08, 0.474, 19.656], [5.522, 5.557, 21.799], [4.03, 1.676, 19.236], [5.76, 9.801, 18.072], [1.904, 10.427, 16.465], [2.774, 3.001, 12.894], [3.772, 0.255, 23.745], [2.022, 3.025, 21.986], [0.271, 2.698, 23.798], [9.022, 0.416, 19.695], [5.518, 0.305, 21.787], [3.771, 7.949, 23.803], [7.246, 4.668, 20.051], [2.021, 8.275, 21.988], [1.993, 1.51, 17.892], [5.522, 6.804, 23.385], [3.919, 4.493, 15.826], [3.763, 2.832, 17.493], [5.518, 1.551, 23.375], [9.063, 9.718, 18.085], [3.646, 4.36, 20.22], [0.262, 0.257, 23.745], [5.569, 0.458, 19.678], [0.648, 8.862, 16.406], [1.925, 5.578, 19.634], [0.292, 4.319, 20.108], [8.968, 4.258, 18.123], [3.179, 1.744, 15.754], [7.267, 5.508, 23.763], [9.019, 6.805, 23.384], [3.767, 2.697, 23.805], [3.771, 4.141, 22.279], [2.018, 0.302, 21.792], [1.75, 6.855, 14.352], [3.77, 5.507, 23.754], [5.994, 7.148, 18.663], [0.442, 1.488, 15.703], [2.105, 10.0, 14.446], [4.918, 9.655, 13.851], [1.209, 6.517, 17.806], [0.656, 5.133, 12.493], [0.154, 2.887, 17.644], [5.143, 6.612, 14.472], [5.621, 2.07, 16.868], [4.995, 0.769, 15.367], [0.346, 6.899, 20.026], [8.985, 1.212, 15.077], [4.055, 8.366, 18.198], [7.242, 8.873, 13.377], [10.28, 2.738, 12.016], [7.294, 8.094, 15.977], [1.488, 8.884, 11.991], [0.421, 8.814, 13.87], [5.363, 4.165, 18.192], [7.423, 6.362, 14.082], [3.62, 8.132, 14.662], [1.752, 1.565, 13.854]]}, "structure_after_r2SCAN": {"cell_angstrom": [10.5, 10.5, 29.0], "elements": "O O Si O O O O Si O O O Si O O O Si O Si Si O O O O O O O Si O Si Si O O O Si O O Si O Si O Si O O O O Si O O Si O Si O O O O Si O O Si O O Si Si O O Si Si O Si Si O O O Hf O Hf O Hf Hf Hf Hf Hf O O O O O Hf O O O O O O O Hf O Hf O Hf O Hf O O Hf O Hf O Hf O O O Hf O O O O Hf O O O O O Hf O Hf Hf O O O Hf O Hf O O O O Hf O Hf O O O O O O O O O Lu O O Zr O Zr Lu O O O O Lu O Lu Lu Lu", "tags": "011101100111100111110100110110010101000001100110000011000111101100001101111222121222221211121211222122211122121111222122121211211211111122222121111111111111111111111", "positions_angstrom": [[8.967, 6.445, 8.236], [10.214, 0.426, 12.875], [0.238, 4.094, 11.274], [5.202, 6.485, 9.897], [9.405, 0.626, 8.122], [4.806, 1.837, 13.564], [9.494, 4.687, 10.392], [9.169, 3.607, 6.367], [5.308, 5.463, 5.408], [8.507, 7.498, 18.189], [6.819, 0.407, 15.215], [7.403, 9.471, 14.768], [6.803, 6.091, 12.214], [7.286, 8.563, 8.0], [1.901, 3.538, 7.649], [1.979, 9.886, 10.868], [5.327, 8.18, 11.614], [2.039, 4.375, 9.015], [9.763, 10.46, 9.54], [2.847, 9.307, 9.633], [4.008, 9.13, 7.488], [3.599, 4.726, 9.174], [6.119, 5.39, 7.841], [0.86, 5.498, 8.909], [3.044, 0.602, 11.356], [8.12, 1.93, 13.018], [3.455, 10.267, 8.484], [0.315, 4.865, 15.156], [5.719, 9.482, 12.436], [6.698, 5.622, 6.289], [3.082, 10.198, 5.327], [8.795, 0.74, 10.619], [2.336, 0.606, 7.66], [9.27, 1.411, 12.006], [7.866, 4.524, 5.942], [8.297, 2.57, 16.36], [9.377, 0.523, 6.495], [7.292, 7.122, 5.933], [1.704, 3.716, 6.046], [3.676, 7.601, 5.193], [1.979, 0.696, 6.065], [0.739, 0.19, 10.147], [8.952, 9.841, 14.776], [3.804, 6.419, 7.373], [4.608, 0.813, 9.007], [4.254, 3.068, 12.661], [6.382, 4.868, 15.465], [8.884, 2.026, 6.043], [8.414, 7.812, 8.91], [9.402, 3.874, 7.952], [4.685, 5.792, 8.564], [0.396, 0.261, 5.918], [1.509, 3.644, 10.362], [5.714, 0.213, 11.395], [2.661, 4.949, 5.483], [9.754, 5.168, 8.857], [0.123, 4.007, 5.685], [9.421, 6.851, 13.865], [4.9, 5.11, 14.734], [4.942, 4.384, 13.284], [7.621, 7.49, 10.272], [7.172, 8.71, 6.366], [0.218, 5.873, 13.874], [4.687, 2.639, 11.114], [8.358, 9.813, 5.997], [4.127, 9.036, 5.872], [3.829, 6.07, 5.79], [2.122, 2.226, 5.489], [6.265, 6.974, 11.009], [4.527, 1.089, 10.682], [5.762, 9.239, 5.7], [9.577, 8.854, 9.339], [-0.344, 2.021, 18.986], [6.835, 3.625, 17.43], [3.52, 9.886, 16.069], [3.422, 9.75, 21.951], [-0.08, 5.869, 23.431], [1.669, 1.914, 23.054], [1.927, 5.906, 16.117], [6.918, 4.506, 21.961], [4.927, 5.823, 19.372], [1.67, 7.166, 23.059], [8.66, 5.917, 21.479], [6.922, 8.314, 23.486], [8.658, 0.666, 21.468], [-0.08, 8.312, 23.481], [3.517, 10.095, 19.822], [-0.08, 4.503, 21.956], [6.957, 9.933, 19.798], [1.703, 9.739, 18.092], [6.964, 2.055, 18.916], [5.173, 8.636, 21.67], [3.219, 7.067, 19.224], [1.669, 5.916, 21.475], [3.216, 7.356, 16.322], [-0.143, 8.565, 18.129], [6.917, 3.061, 23.483], [6.919, 9.752, 21.951], [8.666, 3.39, 21.667], [8.835, 5.86, 19.355], [8.669, 8.636, 21.667], [-0.081, 9.751, 21.952], [6.914, 0.619, 23.425], [1.843, 4.446, 17.595], [7.014, 8.838, 17.888], [-0.094, 10.042, 19.814], [8.666, 1.916, 23.053], [5.168, 3.39, 21.669], [1.741, 0.798, 19.35], [5.171, 5.918, 21.477], [3.665, 1.996, 18.975], [5.431, 10.168, 17.732], [1.617, 10.68, 16.188], [2.674, 3.219, 12.79], [3.421, 0.616, 23.424], [1.671, 3.387, 21.664], [-0.08, 3.06, 23.476], [8.685, 0.816, 19.359], [5.167, 0.667, 21.465], [3.42, 8.311, 23.481], [6.912, 5.054, 19.749], [1.67, 8.637, 21.667], [1.657, 1.806, 17.575], [5.171, 7.165, 23.064], [3.593, 4.655, 15.609], [3.424, 3.073, 17.201], [5.168, 1.912, 23.054], [8.744, 10.058, 17.778], [3.302, 4.682, 19.923], [-0.088, 0.619, 23.424], [5.268, 0.853, 19.338], [0.406, 9.054, 16.102], [1.586, 5.886, 19.355], [-0.068, 4.661, 19.807], [8.633, 4.611, 17.766], [2.927, 1.891, 15.49], [6.917, 5.87, 23.441], [8.669, 7.167, 23.063], [3.417, 3.059, 23.483], [3.42, 4.503, 21.958], [1.667, 0.664, 21.471], [1.485, 6.92, 14.225], [3.42, 5.869, 23.433], [5.653, 7.496, 18.414], [0.192, 1.691, 15.359], [1.883, 10.162, 14.208], [4.781, 9.706, 13.729], [0.84, 6.777, 17.537], [0.493, 5.148, 12.462], [-0.158, 3.262, 17.227], [4.941, 6.702, 14.362], [5.302, 2.311, 16.622], [4.747, 0.872, 15.244], [0.006, 7.255, 19.737], [8.735, 1.407, 14.846], [3.738, 8.685, 17.968], [7.132, 9.029, 13.209], [10.338, 2.675, 11.959], [7.022, 8.281, 15.776], [1.532, 8.855, 11.982], [0.172, 8.924, 13.772], [5.0, 4.442, 17.918], [7.22, 6.526, 14.16], [3.357, 8.276, 14.422], [1.546, 1.672, 13.482]]}, "run_times": ["melt and quench of 2 cells with the learned potential PET-MAD, 64 runs (165 atoms): 2,137 to 4,841 s each on 4 vCPUs (AMD EPYC, Intel Xeon).", "r²SCAN relaxation, 127 runs (165 atoms): 140 to 736 s each on 16 vCPUs (AMD EPYC, Intel Xeon).", "HSE06 single point, 4 runs (165 atoms): 404 to 910 s each on 16 vCPUs (AMD EPYC, Intel Xeon)."]}